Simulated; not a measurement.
{"formula": "Ge3SiO8", "space_group": "P3_221", "property": "pair of antisites", "of": {"defect": "Ge and Si on each other's sites", "charge": 0}, "method": {"name": "r²SCAN supercell, relaxed in a fixed cell", "program": "dft", "known_error": "It wasn't checked against measurement; in seven tests a larger cell changed it by up to 0.34 eV, and may change it by more where the two atoms aren't neighbours or leave their sites."}, "notes": ["Two nearby atoms of unlike elements, from among Ge and Si, were exchanged in a supercell of 108 atoms that repeats every 11.4 Å, and all atoms were relaxed in the fixed cell.", "Only the neutral defect was calculated, though in a crystal with a gap a charged one may cost less.", "An element's sites are numbered in the order in which the structure lists them.", "The remaining notes are on the crystal's structure and ground state.", "The gap in r²SCAN is typically 20 to 30% too narrow, by our tests."], "values": {"energy_to_exchange_two_nearby_atoms_eV": 0.01}, "structure": {"cell": {"a": 9.944, "c": 5.6}, "sites": [["Ge", "3a", 0.2703, 0, "2/3"], ["Ge", "6c", 0.2274, 0.73, 0.0142], ["Si", "3a", 0.7774, 0, "2/3"], ["O", "6c", 0.0523, 0.7101, 0.109], ["O", "6c", 0.0579, 0.1987, 0.0944], ["O", "6c", 0.1476, 0.4494, 0.4339], ["O", "6c", 0.1943, 0.5485, 0.9233]], "relaxed_in": "r²SCAN", "starting_structure": "an ordered model of a disordered alloy, made by putting other elements into a structure from the Materials Project or the Crystallography Open Database and relaxing it with the learned potential PET-OMat"}, "ground_state": {"method": "r²SCAN", "program": "dft", "energy_above_hull_meV_per_atom": 51, "magnetic_order": "none"}, "notes_on_the_results": {"notes": ["The cheapest pair is Ge2–Si (3.10 Å), whose exchange takes 0.01 eV.", "The mean distance to the atoms that were nearest to each site goes from 1.74 to 1.62 Å with Si on Ge2's site (4 O) and from 1.62 to 1.74 Å with Ge on Si's site (4 O).", "The crystal's gap in r²SCAN is 4.61 eV, and the swap leaves no level deep in it, and no free electrons or holes.", "A learned potential (PET-OMat) gave DFT its first guesses, and found no other low minimum by pushing the atoms around this pair, leaving aside any in which it goes back. Also relaxed: Ge1–Si (3.11 Å), 0.01 eV higher."]}, "run_times": {"this_property": ["The learned potential PET-OMat, relaxations of a supercell with an antisite pair (108 atoms, 2 defect positions): 76 s on 16 vCPUs (Intel Xeon).", "r²SCAN relaxation in a fixed cell, 3 runs (108 atoms, 2×2×2 k-mesh): from 48 s (4 steps) to 64 s (5 steps) on 16 vCPUs (AMD EPYC), summing to 2.8 min.", "r²SCAN single point, 7 runs: from 21 s (36 atoms, 81 k-points) to 2.4 min (108 atoms, 2×2×2 k-mesh, spin-polarised) on 16 vCPUs, summing to 11 min.", "r²SCAN single point (36 atoms, 24 k-points): 40 s on 4 vCPUs (AMD EPYC).", "Together these used 4.0 vCPU-hours.", "Its runs, timed or not, include those on the perfect crystal."]}}